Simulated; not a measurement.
{"formula": "Rh2FeSb", "space_group": "I4/mmm", "property": "phonon-limited electrical resistivity", "method": {"name": "An attempt at harmonic phonons and their coupling to each spin's electrons by linear response in PBEsol, without spin–orbit coupling", "program": "dft", "known_error": "It leaves out magnons and disorder of the spins, and in our tests it gave 0.24 to 0.79 times the measured resistivities of seven magnets that are ordered at 300 K, and Fe's current a polarisation of 21%, against 77% measured in a film (arXiv:2412.20531)."}, "notes": ["It's in PBEsol since we don't run r²SCAN's linear response on magnets.", "The remaining notes are on the crystal's structure and ground state.", "r²SCAN puts the magnetic metals Cr, Fe and Co too low in energy beside many of their compounds, so one that has been made can seem unstable, most of all where that element is among its competing phases.", "r²SCAN can give a metal moments that are too large, or that the real one lacks, and can choose the wrong order."], "structure": {"cell": {"a": 4.029, "c": 7.327}, "sites": [["Rh", "4d", 0, 0.5, 0.25], ["Fe", "2a", 0, 0, 0], ["Sb", "2b", 0, 0, 0.5]], "relaxed_in": "r²SCAN", "starting_structure": "a calculated one from the Materials Cloud three-dimensional crystals database, as copied in the data set Massive Atomic Diversity"}, "values": {"resistivity_300K_microohm_cm": null}, "ground_state": {"method": "r²SCAN", "program": "dft", "energy_above_hull_meV_per_atom": 115, "magnetic_order": "ferromagnetic"}, "notes_on_the_results": {"notes": ["No value is given. In PBEsol it has an imaginary harmonic phonon, of 4.8i meV at q = (0.5, 0.5, 0) in the reciprocal axes of the cell that is given. In this magnetic order the crystal may distort, or be held by its atoms' own motion, or the functional may be wrong. A mode this small can also come from too few k-points. In that phonon, Rh has 66% of the atoms' mean square displacement, Fe 18% and Sb 16%. That displacement is 66% along c and 34% in the plane of a and b. Of the mean square motion between Rh and its nearest neighbours (Rh, Fe and Sb), 4% is along the bonds and the rest across them. The run stops at the first phonon past about 2.5i meV, so any that it hadn't reached may be more strongly imaginary. There were 2 runs, in which the phonons' mesh, the k-points and the Fermi surface's mesh stood for supercells of the following widths. At 12, 36 and 88 Å, some phonons came out imaginary between the calculated wavevectors. At 13, 27 and 107 Å, a calculated phonon was imaginary, at 4.8i meV. For the linear response, the crystal was first relaxed again in PBEsol, where its volume is 2.5% smaller. The moments within its atoms' spheres are 10% below the ground state's, and its net moment is 3.30 μB per formula unit, against the ground state's 3.59."]}, "run_times": {"this_property": ["PBEsol single point (4 atoms, 144 k-points, spin-polarised): 4 s on 4 vCPUs (AMD EPYC).", "PBEsol relaxation (4 atoms, 9×9×9 k-mesh, spin-polarised, 6 steps): 10 s on 4 vCPUs (AMD EPYC).", "PBEsol relaxation (4 atoms, 3,456 k-points, spin-polarised, 5 steps): 17 s on 16 vCPUs (Intel Xeon).", "PBEsol DFPT electron–phonon coupling with its ground state and Boltzmann resistivity, stopped early after an imaginary phonon (4 atoms, 9×9×9 k-mesh, 3×3×3 q-mesh, spin-polarised): 3.8 min on 60 vCPUs (AMD EPYC).", "PBEsol DFPT electron–phonon coupling with its ground state and Boltzmann resistivity, stopped early after an imaginary phonon (4 atoms, 256 k-points, 32-point q-mesh, spin-polarised): 7.4 min on 16 vCPUs (Intel Xeon).", "Together these used 5.9 vCPU-hours."]}}